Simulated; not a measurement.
{"formula": "Cs2In2(Te4O10)(TeO3)2", "space_group": "P-1", "property": "relaxed structure and ground state", "method": {"name": "BLYP", "program": "dft", "in_general": "The crystal is relaxed with density functional theory in a plane-wave PAW code, using BLYP, a GGA functional, with spin. DFT starts from a learned potential's guess (PET-MAD or PET-OMat) where that lies near the starting structure, and from the starting structure too where the guess goes far. A few collinear magnetic orders are tried wherever a moment survives, and the relaxation keeps the starting symmetry unless such an order lowers it. All this is at 0 K, for perfectly ordered crystals, without zero-point energy, spin–orbit coupling, a Hubbard U or long-range dispersion forces."}, "notes": ["Its formula, as written here, counts as 2 formula units."], "structure": {"cell": {"a": 5.972, "b": 8.207, "c": 11.66, "alpha": 79.47, "beta": 89.65, "gamma": 71.82}, "sites": [["Cs", "2i", 0.1822, 0.6112, 0.3323], ["In", "1a", 0, 0, 0], ["In", "1f", 0.5, 0, 0.5], ["Te", "2i", 0.0647, 0.8323, 0.6463], ["Te", "2i", 0.2068, 0.5292, 0.9165], ["Te", "2i", 0.49, 0.026, 0.1652], ["O", "2i", 0.1203, 0.4576, 0.101], ["O", "2i", 0.1817, 0.2195, 0.427], ["O", "2i", 0.1826, 0.7605, 0.928], ["O", "2i", 0.2189, 0.5939, 0.7302], ["O", "2i", 0.2474, 0.1203, 0.9035], ["O", "2i", 0.2642, 0.9076, 0.1519], ["O", "2i", 0.2698, 0.828, 0.5204], ["O", "2i", 0.4021, 0.0652, 0.6749]], "relaxed_in": "BLYP", "starting_structure": "a measured one from the Crystallography Open Database", "before_relaxation": {"space_group": "P-1", "cell": {"a": 5.808, "b": 7.746, "c": 11.288, "alpha": 79.55, "beta": 89.42, "gamma": 69.38}, "sites": [["Cs", "2i", 0.1813, 0.61, 0.3391], ["In", "1a", 0, 0, 0], ["In", "1f", 0.5, 0, 0.5], ["Te", "2i", 0.0766, 0.8259, 0.6523], ["Te", "2i", 0.2215, 0.5085, 0.9205], ["Te", "2i", 0.4861, 0.0241, 0.1659], ["O", "2i", 0.1107, 0.465, 0.1026], ["O", "2i", 0.1648, 0.2218, 0.4293], ["O", "2i", 0.184, 0.7561, 0.9228], ["O", "2i", 0.2338, 0.5731, 0.7342], ["O", "2i", 0.2395, 0.1287, 0.9023], ["O", "2i", 0.2743, 0.8955, 0.1481], ["O", "2i", 0.2936, 0.8137, 0.5306], ["O", "2i", 0.4068, 0.0767, 0.6727]]}}, "values": {"volume_Å3_per_atom": 20.5, "density_g_per_cm3": 4.73, "formation_energy_eV_per_atom": -1.247, "band_gap_eV": 3.01, "least_direct_gap_eV": 3.04, "magnetic_order": "none"}, "measured": ["Measured at 298 K: a = 5.808 Å, b = 7.746 Å, c = 11.288 Å, α = 79.55°, β = 89.42° and γ = 69.38° (Bae et al., Inorganic Chemistry, 2014; COD 4341257). The relaxed volume is 14.2% larger. In the measured cell, the relaxed fractional coordinates put every atom within 0.18 Å of its measured place."], "notes_on_the_results": {"notes": ["Relaxed Cs₂In₂(Te₄O₁₀)(TeO₃)₂ (its formula unit is taken as CsInTe₃O₈): space group P-1, 26 atoms in the primitive cell, 20.50 Å³ per atom, 4.73 g/cm³", "Neighbours: Cs has 9 O at 3.07 to 3.74 Å [2 more O at 4.14 to 4.15 Å]. In1 and In2 have 6 O at 2.21 to 2.24 Å [InO₆ octahedron, angles 87 to 93°]. Te1 and Te3 have 3 O at 1.90 to 1.95 Å [TeO₃ trigonal pyramid]. Te2 has 4 O at 1.89 to 2.23 Å. O1 has 2 Te at 1.93 and 2.23 Å (102° apart) and 1 Cs at 3.25 Å. O2 has 1 Te at 1.90 Å, 1 In at 2.21 Å (Te–O–In 118°) and 2 Cs at 3.20 and 3.74 Å. O3 has 1 Te at 1.89 Å and 1 In at 2.24 Å (Te–O–In 149°). O4 has 2 Te at 1.95 and 2.15 Å (121° apart) and 2 Cs at 3.48 and 3.58 Å. O5 and O8 have 1 Te at 1.91 to 1.92 Å, 1 In at 2.22 to 2.23 Å (Te–O–In 119 to 138°) and 1 Cs at 3.65 to 3.66 Å. O6 and O7 have 1 Te at 1.90 to 1.91 Å, 1 In at 2.24 Å (Te–O–In 120°) and 1 Cs at 3.07 to 3.20 Å.", "Formation energy: −1.247 eV per atom, from bcc Cs (space group Im-3m), tetragonal In (space group I4/mmm), trigonal Te (space group P3_121) and O₂ molecules.", "Magnetism: no moments survive from a start with parallel spins.", "Band gap (BLYP): 3.01 eV, indirect, from a point near k = (0.29, 0.58, 0.45) to a point near k = (0.52, 0.33, 0.36). At their nearest, the two edges' k-points lie 0.23 Å⁻¹ apart. The least direct gap is 3.04 eV, at a point near k = (0.53, 0.41, 0.43). Here k is in the reciprocal axes of the conventional cell."]}, "run_times": {"this_calculation": ["The learned potential PET-MAD, first guess at the structure, which DFT may not use (26 atoms): 19 s on 4 vCPUs (Intel Xeon).", "BLYP single point, 2 runs (26 atoms): 8 s (24 k-points, spin-polarised) and 23 s (80 k-points) on 16 vCPUs.", "BLYP relaxation, 2 runs (26 atoms, 24 k-points): 7 s (2 steps) and 24 s (9 steps) on 16 vCPUs.", "BLYP single point with band energies, 2 runs (26 atoms, 24 k-points): 13 s (bands at 47 k-points) and 17 s (bands at 85 k-points) on 16 vCPUs (AMD EPYC).", "Together these used 26 vCPU-minutes."]}}